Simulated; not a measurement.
{"formula": "AgF", "space_group": "Fm-3m", "property": "relaxed structure and ground state", "method": {"name": "LDA", "program": "dft", "in_general": "The crystal is relaxed with density functional theory in a plane-wave PAW code, using LDA, the local density approximation, with spin. DFT starts from a learned potential's guess (PET-MAD or PET-OMat) where that lies near the starting structure, and from the starting structure too where the guess goes far. A few collinear magnetic orders are tried wherever a moment survives, and the relaxation keeps the starting symmetry unless such an order lowers it. All this is at 0 K, for perfectly ordered crystals, without zero-point energy, spin–orbit coupling, a Hubbard U or long-range dispersion forces.", "caveats": ["Its PAW files were made for PBE, and in tests two programs' LDA formation energies typically differed by 0.01 eV per atom, and by 0.02 in oxides."]}, "structure": {"cell": {"a": 4.79}, "sites": [["Ag", "4a", 0, 0, 0], ["F", "4b", 0.5, 0.5, 0.5]], "relaxed_in": "LDA", "starting_structure": "a measured one from the Crystallography Open Database", "before_relaxation": {"space_group": "Fm-3m", "cell": {"a": 4.92}, "sites": [["Ag", "4a", 0, 0, 0], ["F", "4b", 0.5, 0.5, 0.5]]}}, "values": {"volume_Å3_per_atom": 13.74, "density_g_per_cm3": 7.67, "formation_energy_eV_per_atom": -0.926, "band_gap_eV": 0.0, "magnetic_order": "none"}, "measured": ["Measured at an unlisted temperature: a = 4.920 Å (Wyckoff, Crystal Structures, volume 1, 1963; COD 9008598). The relaxed volume is 7.7% smaller."], "notes_on_the_results": {"notes": ["Relaxed AgF: space group Fm-3m, 2 atoms in the primitive cell, 13.74 Å³ per atom, 7.67 g/cm³", "Neighbours: Ag has 6 F at 2.40 Å [AgF₆ octahedron]. F has 6 Ag at 2.40 Å. The shortest Ag–Ag distance is 3.39 Å.", "Formation energy: −0.926 eV per atom, from fcc Ag (space group Fm-3m) and F₂ molecules.", "Magnetism: no moments. No lower state came from starting with parallel or opposed spins.", "Band gap (LDA): none, so it is a metal. The density of states at the Fermi level, averaged over about 0.1 eV, is 0.36 per eV per atom."]}, "run_times": {"this_calculation": ["LDA single point, 7 runs: from 1 s (2 atoms, 9×9×9 k-mesh, light settings) to 10 s (4 atoms, 432 k-points, spin-polarised, light settings) on 4 vCPUs (Intel Xeon), summing to 25 s.", "LDA relaxation, 2 runs (2 atoms): 5 s (15×15×15 k-mesh, 4 steps) and 18 s (20×20×20 k-mesh, 3 steps) on 4 vCPUs (Intel Xeon).", "LDA single point with band energies (2 atoms, 12×12×12 k-mesh, bands at 232 k-points): 3 s on 4 vCPUs (Intel Xeon).", "Together these used 3.4 vCPU-minutes."]}}